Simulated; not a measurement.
{"formula": "Sr3Ru4Ga4", "space_group": "I-43m", "property": "plasma frequency and Fermi velocity", "method": {"name": "r²SCAN", "program": "The DFT code and BoltzTraP2 26.3.1", "known_error": "In our tests on 28 metals, its plasma frequencies missed the measured ones by 13% in the median and were mostly too high, most of all in the magnets Fe and FeSn, at 1.7 and 2.6 times the measured."}, "notes": ["BoltzTraP2 interpolated the bands from 104 irreducible k-points. The sums over the Fermi surface are at 300 K, without spin–orbit coupling. The plasma frequency is Drude's, unscreened. All electrons are taken to have one mean free path λ, which isn't calculated. Correlations that make electrons heavier are left out."], "values": {"plasma_frequency_eV": 1.54, "rms_fermi_velocity_1e5_m_per_s": 2.69, "resistivity_times_mean_free_path_1e-16_ohm_m2": 58.9}, "structure": {"cell": {"a": 7.773}, "sites": [["Sr", "6b", 0, 0.5, 0.5], ["Ru", "8c", 0.12, 0.12, 0.12], ["Ga", "8c", 0.3044, 0.3044, 0.3044]], "relaxed_in": "r²SCAN", "starting_structure": "a calculated one from the Open Quantum Materials Database"}, "ground_state": {"method": "r²SCAN", "program": "dft", "energy_above_hull_meV_per_atom": 6, "magnetic_order": "none"}, "notes_on_the_results": {"notes": ["On their own k-mesh, these sums have 0.27 states per eV and atom at the Fermi level."]}, "run_times": {"this_property": ["r²SCAN single point with band energies, 2 runs (11 atoms, 6×6×6 k-mesh): 18 s (bands at 20 k-points) and 29 s (bands at 47 k-points) on 4 vCPUs (AMD EPYC).", "r²SCAN single point with band energies, 3 runs (11 atoms, 6×6×6 k-mesh): from 16 s (bands at 104 k-points) to 42 s (bands at 320 k-points) on 16 vCPUs (AMD EPYC), summing to 87 s.", "BoltzTraP2, band interpolation and Boltzmann transport, 3 runs (11 atoms): from 3 s (6 bands, 20 irreducible k-points) to 4 s (9 bands, 104 irreducible k-points) on 4 vCPUs (Intel Xeon), summing to 11 s.", "Together these used 27 vCPU-minutes."]}}